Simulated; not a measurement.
{"material": "ZrO2 with Ca on 3.12% of the cation sites and compensating vacancies on 1.56% of the O sites, as a (001) film at -1% biaxial strain", "series": ["Fluorite oxides with 1 Ca on cation sites and 1 anion vacancy, in a cell of 32 formula units, as a (001) film at -1% strain: the host changes", "ZrO2 with 1 X on cation sites and 1 anion vacancy, in a cell of 32 formula units, as a (001) film at -1% strain: the element X changes", "ZrO2 with 1 Ca on cation sites and 1 anion vacancy, in a cell of 32 formula units, as a (001) film: the strain changes"], "method": "Plane-wave PAW DFT in our DFT code, with static nuclei, in a neutral periodic cell of 32 formula units, Zr31CaO63. Structures were searched with the learned potential PET-MAD, which also proposed the steps, and relaxed on r²SCAN+rVV10's forces at the k-point (¼, ¼, ¼). Values in r²SCAN, PBEsol and LDA are each relaxed again in that functional, on its own lattice, and HSE06's are single points on the r²SCAN+rVV10 structures. Energies, gaps and charges are taken on four k-points that include Γ, after a search for lower electronic states, which also tries spin in the main method, and in the others if the gap is narrow. A gap is between the last filled and the first empty level there, a defect's included. The smooth cutoff is centred at 570 eV, or 510 eV in HSE06. The film is a bulk cell with no surfaces, whose plane is held at this strain from the same composition's stress-free polar phase (positive is tensile). It can stretch and shear out of that plane. The polar phase's long axis is a, its polar and spacer layers alternate along b, and its polar axis is c. Space groups are those of the pure oxides. Each phase was tested for a plateau by relaxing its atoms further, towards 0.001 eV/Å, and then its cell if they moved, and any fall of over 0.5 meV per formula unit was kept. The cations are in one fixed quasi-random arrangement. Coordinations are Hoppe's effective ones, with their weighted bond lengths. PET-MAD tried each compensating vacancy or guest anion on each site in turn, separately in each stress-free phase. The search for the tetragonal phase leans against forms in which Hf and Zr lose their eighth bond, and of two searches for a sevenfold phase, one that keeps it whole is preferred to one that half collapses. Each rival phase is clamped to the same plane, in the lowest of the orientations that fit it best. The polar phase has the film's named orientation, and is listed again in its own lowest one, which is the fair match for its rivals. Lattices are in the first one's axes. The orientations that are tried follow the pure phase's shape and symmetry, so with dopants or vacancies an untried one can lie lower. The other methods keep the main one's orientations, which needn't be their lowest, as the functionals differ in how far they favour a denser one. A phase that wasn't found may last in an orientation that fits less well. Two cells' levels are lined up by the mean electrostatic potential at their O atoms. There is no vibrational, surface or interface energy.", "known_errors": ["The checks against measurements give mean differences, for r²SCAN+rVV10 unless another method is named. Our marks were set beforehand. A value's is in brackets, and changes between compositions or stresses have to be within 50% of their size, with 80% going the right way.", "The polar phase's lattice constants, against measured ones of HfO2 with Ce, Y or Zr and of ZrO2: 0.6% off on 16 values (mark 1%). This met our marks.", "The HSE06 gap, against a film of Hf0.5Zr0.5O2: 6% too high on 1 value (mark 10%). This met our marks.", "The tetragonal phase's energy over the monoclinic's at 0 K, against the heats of that change in hot HfO2 and ZrO2: 28% too high on 2 values (mark 30%); the change is 98% off. This missed our marks.", "Whether the dopants with which one lab found a high remanent polarisation (Y, La, Sr, Ba, Nd, Sm and Er) favour polar over monoclinic HfO2, at 6.25%, more than those with a low one (Al, Ga, In, Mg, Co and Ni): 42 of 42 pairs go the right way. This met our marks. The order within either group wasn't tested.", "Which way HfO2's phases move with more Y, Sr, Ba, Mg or Ce, against experiment: 5 of 6 go the right way. This met our marks. The wrong one is Mg's.", "Other dopants weren't checked, nor the effects of vacancies or strain.", "VASP's r²SCAN+rVV10 differs by 6% on 23 energies (of 36 meV per formula unit on average).", "In undoped crystals, on 33 energies (of 47 meV per formula unit on average), the differences from the RPA are 6% for r²SCAN+rVV10, 33% for r²SCAN, 13% for PBEsol, 35% for LDA and 50% for HSE06.", "A doped cell's stress-free phases are searched twice, the second time harder. So a lower form may remain.", "Another quasi-random arrangement of the dopants changed 84 energies between phases by 24% on average, and 28 meV per formula unit at most."], "energy_over_the_polar_phase_meV_per_formula_unit": {"monoclinic (P2₁/c)": {"r²SCAN+rVV10": -20.3, "r²SCAN": -34.4, "PBEsol": -36.2, "LDA": -23.1, "HSE06": -43.8, "methods_agree_on_the_sign": "yes"}, "antipolar orthorhombic (Pbca)": {"r²SCAN+rVV10": -17.0, "r²SCAN": -14.1, "PBEsol": -14.0, "LDA": -15.0, "HSE06": -11.5, "methods_agree_on_the_sign": "yes"}, "tetragonal (P4₂/nmc)": {"r²SCAN+rVV10": 13.9, "r²SCAN": 18.9, "PBEsol": 13.8, "LDA": -3.2, "HSE06": 20.0, "methods_agree_on_the_sign": "no"}, "best-oriented polar": {"r²SCAN+rVV10": 0.0, "r²SCAN": 0.0, "PBEsol": 0.0, "LDA": 0.0, "HSE06": 0.0, "methods_agree_on_the_sign": "too close to tell"}}, "lowest_of_these": {"r²SCAN+rVV10": "monoclinic", "r²SCAN": "monoclinic", "PBEsol": "monoclinic", "LDA": "monoclinic", "HSE06": "monoclinic"}, "changes": {"from": "ZrO2 with Ca on 3.12% of the cation sites and compensating vacancies on 1.56% of the O sites, as a (001) film at 0% biaxial strain", "the monoclinic (P2₁/c) phase's energy over that of the polar phase in the film's named orientation, in meV per formula unit": {"r²SCAN+rVV10": 3.8, "r²SCAN": 3.1, "PBEsol": 4.5, "LDA": 5.6, "HSE06": 3.9, "methods_agree_on_the_sign": "yes"}, "the antipolar orthorhombic (Pbca) phase's energy over that of the polar phase in the film's named orientation, in meV per formula unit": {"r²SCAN+rVV10": -6.4, "r²SCAN": -6.9, "PBEsol": -5.8, "LDA": -5.1, "HSE06": -6.9, "methods_agree_on_the_sign": "yes"}, "the tetragonal (P4₂/nmc) phase's energy over that of the polar phase in the film's named orientation, in meV per formula unit": {"r²SCAN+rVV10": -7.1, "r²SCAN": -5.4, "PBEsol": -8.2, "LDA": -12.9, "HSE06": -6.7, "methods_agree_on_the_sign": "yes"}, "the best-oriented polar phase's energy over that of the polar phase in the film's named orientation, in meV per formula unit": {"r²SCAN+rVV10": 0.0, "r²SCAN": 0.0, "PBEsol": 0.0, "LDA": 0.0, "HSE06": 0.0, "methods_agree_on_the_sign": "too close to tell"}, "the polar phase's gap, in eV": {"r²SCAN+rVV10": 0.03, "r²SCAN": 0.02, "PBEsol": 0.02, "LDA": 0.02, "HSE06": 0.02, "methods_agree_on_the_sign": "too close to tell"}, "the polar phase's last filled and first empty levels, in eV": {"HSE06": [0.01, 0.04]}}, "phases": {"polar orthorhombic (Pca2₁)": {"search": "PET-MAD relaxed 17 starts, of which 17 kept this phase, and r²SCAN+rVV10 refined 1.", "r²SCAN+rVV10": {"a_b_c_A": [5.22, 5.014, 5.137], "volume_per_cation_site_A3": 33.61, "by_element": {"Ca": {"coordination": 5.9, "bond_A": 2.289, "bader_charge_e": 1.58}, "Zr": {"coordination": 6.7, "bond_A": 2.136, "bader_charge_e": 2.69}, "O": {"coordination": 3.4, "bond_A": 2.137, "bader_charge_e": -1.35}}, "mean_anion_shifts_from_fluorite_A": {"tetragonal_along_a": 0.34, "polar_along_c": 0.283, "antipolar_along_c": 0.278}, "mean_stress_in_the_plane_GPa": -4.6, "rms_shift_from_the_pure_phase_A": 0.09}, "r²SCAN": {"a_b_c_A": [5.235, 5.025, 5.149]}, "PBEsol": {"a_b_c_A": [5.206, 5.004, 5.125], "angles_deg": [89.9, 90.1, 90.0]}, "LDA": {"a_b_c_A": [5.162, 4.97, 5.087], "angles_deg": [89.9, 90.1, 90.0]}, "gap_eV": {"r²SCAN+rVV10": 3.91, "r²SCAN": 3.97, "PBEsol": 3.51, "LDA": 3.48, "HSE06": 5.04}, "lowest_sites_found": [{"what": "anion vacancy", "bonded_sites": ["Ca", "Zr", "Zr"], "nearest_dopant_A": 2.0}]}, "monoclinic (P2₁/c)": {"search": "PET-MAD relaxed 20 starts, of which 20 kept this phase, and r²SCAN+rVV10 refined 2.", "r²SCAN+rVV10": {"a_b_c_A": [5.22, 5.014, 5.334], "angles_deg": [98.2, 90.0, 90.0], "volume_per_cation_site_A3": 34.54, "by_element": {"Ca": {"coordination": 5.9, "bond_A": 2.263, "bader_charge_e": 1.57}, "Zr": {"coordination": 6.6, "bond_A": 2.129, "bader_charge_e": 2.67}, "O": {"coordination": 3.4, "bond_A": 2.131, "bader_charge_e": -1.34}}, "mean_stress_in_the_plane_GPa": -5.2}, "r²SCAN": {"a_b_c_A": [5.235, 5.025, 5.369], "angles_deg": [98.4, 90.0, 90.0]}, "PBEsol": {"a_b_c_A": [5.206, 5.004, 5.34], "angles_deg": [98.6, 90.0, 90.0]}, "LDA": {"a_b_c_A": [5.162, 4.97, 5.293], "angles_deg": [98.6, 90.0, 90.0]}, "gap_eV": {"r²SCAN+rVV10": 4.13, "r²SCAN": 4.2, "PBEsol": 3.68, "LDA": 3.65, "HSE06": 5.25}, "last_filled_and_first_empty_levels'_shifts_from_the_polar_phase_eV": {"HSE06": [-0.1, 0.11]}, "lowest_sites_found": [{"what": "anion vacancy", "bonded_sites": ["Ca", "Zr", "Zr"], "nearest_dopant_A": 2.1}]}, "antipolar orthorhombic (Pbca)": {"search": "PET-MAD relaxed 19 starts, of which 19 kept this phase, and r²SCAN+rVV10 refined 3.", "r²SCAN+rVV10": {"a_b_c_A": [5.22, 5.014, 5.129], "angles_deg": [89.9, 89.9, 90.0], "volume_per_cation_site_A3": 33.56, "by_element": {"Ca": {"coordination": 6.0, "bond_A": 2.298, "bader_charge_e": 1.58}, "Zr": {"coordination": 6.7, "bond_A": 2.14, "bader_charge_e": 2.69}, "O": {"coordination": 3.4, "bond_A": 2.141, "bader_charge_e": -1.35}}, "mean_stress_in_the_plane_GPa": -3.1}, "r²SCAN": {"a_b_c_A": [5.235, 5.025, 5.142]}, "PBEsol": {"a_b_c_A": [5.206, 5.004, 5.118], "angles_deg": [89.9, 89.9, 90.0]}, "LDA": {"a_b_c_A": [5.162, 4.97, 5.08], "angles_deg": [89.9, 89.9, 90.0]}, "gap_eV": {"r²SCAN+rVV10": 4.05, "r²SCAN": 4.13, "PBEsol": 3.63, "LDA": 3.58, "HSE06": 5.2}, "last_filled_and_first_empty_levels'_shifts_from_the_polar_phase_eV": {"HSE06": [-0.11, 0.05]}, "lowest_sites_found": [{"what": "anion vacancy", "bonded_sites": ["Ca", "Zr", "Zr"], "nearest_dopant_A": 2.0}]}, "tetragonal (P4₂/nmc)": {"search": "PET-MAD relaxed 18 starts, of which 18 kept this phase, and r²SCAN+rVV10 refined 2.", "r²SCAN+rVV10": {"a_b_c_A": [5.22, 5.014, 5.107], "angles_deg": [89.5, 90.1, 90.0], "volume_per_cation_site_A3": 33.42, "by_element": {"Ca": {"coordination": 6.7, "bond_A": 2.311, "bader_charge_e": 1.58}, "Zr": {"coordination": 6.6, "bond_A": 2.148, "bader_charge_e": 2.69}, "O": {"coordination": 3.4, "bond_A": 2.151, "bader_charge_e": -1.35}}, "mean_stress_in_the_plane_GPa": -2.7, "rms_shift_from_the_pure_phase_A": 0.1, "share_of_Hf_and_Zr_with_eight_bonds_of_those_that_vacancies_allow": 1}, "r²SCAN": {"a_b_c_A": [5.235, 5.025, 5.12], "angles_deg": [89.6, 90.1, 90.0]}, "PBEsol": {"a_b_c_A": [5.206, 5.004, 5.093], "angles_deg": [89.6, 90.1, 90.0]}, "LDA": {"a_b_c_A": [5.162, 4.97, 5.05], "angles_deg": [89.6, 90.1, 90.0]}, "gap_eV": {"r²SCAN+rVV10": 4.36, "r²SCAN": 4.4, "PBEsol": 3.91, "LDA": 3.89, "HSE06": 5.5}, "last_filled_and_first_empty_levels'_shifts_from_the_polar_phase_eV": {"HSE06": [-0.07, 0.39]}, "lowest_sites_found": [{"what": "anion vacancy", "bonded_sites": ["Ca", "Zr", "Zr", "Zr"], "nearest_dopant_A": 2.1}]}, "best-oriented polar": {"search": "PET-MAD relaxed 20 starts, of which 20 kept this phase, and r²SCAN+rVV10 refined 3.", "r²SCAN+rVV10": {"a_b_c_A": [5.22, 5.014, 5.137], "volume_per_cation_site_A3": 33.61, "by_element": {"Ca": {"coordination": 5.9, "bond_A": 2.289, "bader_charge_e": 1.58}, "Zr": {"coordination": 6.7, "bond_A": 2.136, "bader_charge_e": 2.69}, "O": {"coordination": 3.4, "bond_A": 2.137, "bader_charge_e": -1.35}}, "mean_stress_in_the_plane_GPa": -4.6}, "r²SCAN": {"a_b_c_A": [5.235, 5.025, 5.149]}, "PBEsol": {"a_b_c_A": [5.206, 5.004, 5.125], "angles_deg": [89.9, 90.1, 90.0]}, "LDA": {"a_b_c_A": [5.162, 4.97, 5.087], "angles_deg": [89.9, 90.1, 90.0]}, "gap_eV": {"r²SCAN+rVV10": 3.91, "r²SCAN": 3.97, "PBEsol": 3.51, "LDA": 3.48, "HSE06": 5.04}, "last_filled_and_first_empty_levels'_shifts_from_the_polar_phase_eV": {"HSE06": [0.0, 0.0]}}, "non-polar orthorhombic (Pbcn)": {"not_found": "It wasn't found without stress, so it wasn't tried as a film."}}, "r²SCAN+rVV10_structure_of_the_polar_phase": {"cell_A": [[10.44, 0.0, 0.0], [0.0, 10.028, 0.0], [-0.017, 0.015, 10.273]], "fractional_positions": {"Ca": "0.0117 0.0075 0.0067", "Zr": "0.0174 0.0097 0.4974; 0.9860 0.2409 0.2475; 0.9862 0.2401 0.7501; 0.0149 0.5134 0.0019; 0.0177 0.5055 0.4968; 0.9854 0.7413 0.2536; 0.9911 0.7341 0.7334; 0.2339 0.0108 0.2505; 0.2322 0.0098 0.7514; 0.2626 0.2388 0.9984; 0.2663 0.2401 0.4996; 0.2350 0.5101 0.2484; 0.2352 0.5066 0.7518; 0.2665 0.7442 0.9985; 0.2691 0.7430 0.5000; 0.5170 0.0111 0.9991; 0.5174 0.0106 0.4991; 0.4835 0.2416 0.2494; 0.4844 0.2401 0.7488; 0.5105 0.5050 0.0013; 0.5164 0.5085 0.5020; 0.4828 0.7420 0.2514; 0.4848 0.7421 0.7497; 0.7370 0.0137 0.2462; 0.7374 0.0118 0.7468; 0.7672 0.2416 0.9990; 0.7677 0.2412 0.4994; 0.7349 0.5060 0.2536; 0.7357 0.5086 0.7547; 0.7480 0.7378 0.0115; 0.7642 0.7424 0.5019", "O": "0.1355 0.1502 0.1297; 0.1188 0.1475 0.3763; 0.1327 0.1440 0.6232; 0.1251 0.1556 0.8701; 0.0654 0.4154 0.1806; 0.1853 0.4101 0.4293; 0.0679 0.4109 0.6787; 0.1849 0.4158 0.9353; 0.1318 0.6508 0.1242; 0.1193 0.6452 0.3755; 0.1353 0.6436 0.6223; 0.1124 0.6462 0.8724; 0.0703 0.9102 0.2042; 0.1889 0.9144 0.4393; 0.0638 0.9112 0.6824; 0.1801 0.9005 0.9207; 0.3843 0.1047 0.1238; 0.3693 0.1057 0.3755; 0.3840 0.1050 0.6249; 0.3692 0.1022 0.8753; 0.3174 0.3413 0.1813; 0.4357 0.3394 0.4329; 0.3171 0.3397 0.6810; 0.4333 0.3382 0.9289; 0.3823 0.6053 0.1267; 0.3682 0.6053 0.3759; 0.3844 0.6048 0.6263; 0.3649 0.6067 0.8759; 0.3201 0.8427 0.1784; 0.4360 0.8412 0.4290; 0.3181 0.8397 0.6806; 0.4394 0.8401 0.9310; 0.6309 0.1468 0.1238; 0.6195 0.1453 0.3733; 0.6331 0.1469 0.6236; 0.6171 0.1447 0.8745; 0.5661 0.4096 0.1817; 0.6841 0.4104 0.4320; 0.5686 0.4119 0.6848; 0.6852 0.4156 0.9341; 0.6283 0.6414 0.1315; 0.6167 0.6462 0.3791; 0.6358 0.6447 0.6300; 0.6116 0.6432 0.8796; 0.5754 0.9045 0.1733; 0.6862 0.9105 0.4272; 0.5694 0.9099 0.6782; 0.6995 0.9116 0.9283; 0.8754 0.1157 0.1297; 0.8698 0.1042 0.3754; 0.8840 0.1061 0.6229; 0.8639 0.1139 0.8697; 0.8183 0.3455 0.1782; 0.9337 0.3401 0.4279; 0.8161 0.3424 0.6782; 0.9296 0.3530 0.9227; 0.8785 0.6076 0.1258; 0.8664 0.6063 0.3768; 0.8842 0.6010 0.6250; 0.8684 0.6422 0.8791; 0.8284 0.8493 0.1644; 0.9352 0.8361 0.4367; 0.8212 0.8406 0.6836"}}, "run_times": ["one phase's search with PET-MAD, and its r²SCAN+rVV10 relaxations in our DFT code, 10 runs (95 atoms): 512 to 3,017 s each on 4 vCPUs (AMD EPYC).", "tighter r²SCAN+rVV10 relaxations of the phases in our DFT code, 6 runs (95 atoms): 40 to 106 s each on 8 vCPUs (AMD EPYC, Intel Xeon).", "one phase's r²SCAN+rVV10 relaxations in our DFT code as a clamped film, with starts and steps from PET-MAD, 5 runs (95 atoms): 133 to 343 s each on 8 vCPUs (AMD EPYC).", "r²SCAN+rVV10 single points in our DFT code, with a search for lower electronic states and Bader charges (95 atoms): 4,144 s on 8 vCPUs (Intel Xeon).", "the phases, bands and saddle relaxed again in r²SCAN, in our DFT code, with steps from PET-MAD (95 atoms): 1,166 s on 8 vCPUs (AMD EPYC).", "tighter r²SCAN relaxations of the phases in our DFT code (95 atoms): 354 s on 8 vCPUs (Intel Xeon).", "r²SCAN single points in our DFT code, with a search for lower electronic states (95 atoms): 3,196 s on 8 vCPUs (Intel Xeon).", "the phases, bands and saddle relaxed again in PBEsol, in our DFT code, with steps from PET-MAD (95 atoms): 3,529 s on 8 vCPUs (Intel Xeon).", "tighter PBEsol relaxations of the phases in our DFT code (95 atoms): 220 s on 8 vCPUs (Intel Xeon).", "PBEsol single points in our DFT code, with a search for lower electronic states (95 atoms): 364 s on 8 vCPUs (Intel Xeon).", "the phases, bands and saddle relaxed again in LDA, in our DFT code, with steps from PET-MAD (95 atoms): 3,852 s on 8 vCPUs (Intel Xeon).", "tighter LDA relaxations of the phases in our DFT code (95 atoms): 123 s on 8 vCPUs (AMD EPYC).", "LDA single points in our DFT code, with a search for lower electronic states (95 atoms): 122 s on 8 vCPUs (AMD EPYC).", "HSE06 single points in our DFT code, with a search for lower electronic states (95 atoms): 4,763 s on 16 vCPUs (Intel Xeon)."]}